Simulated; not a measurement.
{"formula": "AgMnO3", "space_group": "P-1", "property": "magnetic moments under pressure", "method": {"name": "r²SCAN+U (U = 1.7 eV on Mn), from cells of slightly less and more volume with the shape and atoms relaxed, at 0 K", "program": "dft", "known_error": "In our tests of r²SCAN on three strongly magnetic metals, the net moment's fall with pressure was within 12% of the measured one in two of them, but three times too small in YFe₂, and in 29 crystals whose d ln m/d ln V was 1 or more, another meta-GGA found no magnetic order in half, and typically differed by a factor of two in the rest."}, "notes": ["The remaining notes are on the crystal's structure and ground state.", "r²SCAN+U can choose the wrong magnetic order, or give one to a crystal that really has none."], "caution": "The crystal's structure or ground state is in some doubt; see the notes after the results.", "values": {"log_moment_slope_with_log_volume": 0.57, "hydrostatic_bulk_modulus_GPa": 141}, "structure": {"cell": {"a": 4.948, "b": 5.055, "c": 5.566, "alpha": 68.43, "beta": 87.64, "gamma": 61.58}, "sites": [["Ag", "2i", 0.1511, 0.2227, 0.4394], ["Mn", "2i", 0.3398, 0.8199, 0.0158], ["O", "2i", 0.0392, 0.0099, 0.215], ["O", "2i", 0.3207, 0.2258, 0.8038], ["O", "2i", 0.4287, 0.3858, 0.2054]], "relaxed_in": "r²SCAN+U (U = 1.7 eV on Mn)", "starting_structure": "a calculated one from the Open Quantum Materials Database"}, "ground_state": {"method": "r²SCAN+U", "program": "dft", "energy_above_hull_meV_per_atom": 45, "magnetic_order": "ferrimagnetic"}, "notes_on_the_results": {"notes": ["With 2% less and more volume (steps of 0.02 in ln V), and the shape and atoms relaxed, in the same magnetic order, the pressure changes by +3.02 and −2.64 GPa, which is a bulk modulus of 141 GPa. Each 1% of volume changes a by 0.24%, b by 0.23% and c by 0.25%, and the angles too.", "The integral of the spin density's size, which is 0.82 μB per atom, changes by −1.14% when squeezed and by +1.13% when stretched, so d ln m/d ln V is 0.57. The net moment changes by 0.000 and +0.001 μB per formula unit.", "The remaining notes are on the crystal's structure and ground state.", "The crystal's relaxation began in space group R-3 with 10 atoms in the primitive cell, and didn't keep that symmetry.", "The crystal comes out as a metal with its U, which suits insulators: a U favours moments, and an order of charges or orbitals that would open a gap can be missed."]}, "run_times": {"this_property": ["r²SCAN+U relaxation in a fixed cell, 9 runs (40 atoms, 196 k-points, spin-polarised): from 8.3 min (2 steps) to 17 min (5 steps) on 16 vCPUs (Intel Xeon), summing to 96 min."]}}